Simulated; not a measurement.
{"formula": "Tb2Ni3Si5", "space_group": "Ibam", "property": "optical response and colour of a metal", "method": {"name": "r²SCAN", "program": "our DFT code", "known_error": "In our tests on 21 metals, its reflectance near 633 nm missed the measured one by 4 percentage points in the median, but by 19 to 28 in copper, TiN and AuAl₂, and in an earlier test by 38 in VN."}, "notes": ["The spectrum is that of independent particles, without local fields or spin–orbit coupling. The free electrons' damping isn't calculated, but taken as 0.1 eV. The transitions between bands are smeared by 0.1 eV, and their lifetimes, which would smooth peaks and dips, are left out.", "A reflectance is a flat surface's at normal incidence, and the colour is that of its mirror reflection in daylight. They and ε are means over polarisations. The film is free-standing and has that mean ε, and the sunlight is AM1.5G. The sphere is far smaller than the wavelength, and a value for a range is a mean over photon energy.", "The 4f electrons of Tb are held in the core, so every transition from or to them is missing.", "The lowest plasmon is taken as the first energy at which ε₁ rises through zero with an ε₂ under 2, or under 5 if that zero is sharp. The strongest peak of energy loss can lie far higher. Over 8 eV ε₁ often grazes zero, so the plasmon can be many eV wide, and another zero could have counted. Its energy hasn't been tested against measurement.", "The remaining notes are on the crystal's structure and ground state.", "Tb is calculated as trivalent, with its 4f electrons held in the core, so their moment and levels are left out. Its PAW file is pslibrary's, regenerated with an added f projector that was set by agreement with VASP."], "values": {"unscreened_plasma_energy_of_free_electrons_eV": 3.36, "least_unscreened_plasma_energy_over_polarisations_eV": 2.65, "polarisation_of_plasmon_and_onset": "along c", "lowest_plasmon_eV": 18.0, "interband_onset_eV": null, "reflectance_percent": {"450 nm": 48, "550 nm": 48, "633 nm": 49, "650 nm": 49}, "permittivity_at_633_nm": {"ε1": 3.7, "ε2": 18}, "interband_ε2": {"0.5 eV": 63, "0.75 eV": 43, "1 eV": 38, "1.25 eV": 28, "1.5 eV": 21, "2 eV": 18, "3 eV": 15, "5 eV": 11}, "colour_CIELAB": {"L*": 75, "a*": 0, "b*": 0, "C*": 0}, "sunlight_absorbed_by_an_opaque_piece_percent": 45, "daylight_through_a_10_nm_film_percent": 25, "width_of_hyperbolic_range_eV": 0.0, "absorption_of_a_small_sphere_in_water_um2_per_um3": {"400 to 700 nm": 14, "700 to 1350 nm": 5.8}, "mean_interband_ε2_from_800_to_2500_nm": 36}, "structure": {"cell": {"a": 9.538, "b": 11.087, "c": 5.636}, "sites": [["Tb", "8j", 0.237, 0.3693, 0], ["Ni", "4a", 0, 0, 0.25], ["Ni", "8j", 0.1129, 0.6335, 0], ["Si", "4b", 0.5, 0, 0.25], ["Si", "8g", 0, 0.2356, 0.25], ["Si", "8j", 0.1503, 0.1079, 0]], "relaxed_in": "r²SCAN", "starting_structure": "a calculated one from the Materials Project"}, "ground_state": {"method": "r²SCAN", "program": "our DFT code", "energy_above_hull_meV_per_atom": 0, "magnetic_order_without_4f_moments": "none"}, "notes_on_the_results": {"notes": ["The free electrons' plasma energy is 3.36 eV (2.7 along a, 3.5 along b and 3.8 along c). The plasmon is given for light polarised along c, where the crystal conducts best. That polarisation's ε₁ first rises through zero at 1.68 eV, but with an ε₂ of 18 that is too damped to count as a plasmon. The lowest zero that is sharp, or has little loss, is the plasmon at 18.00 eV.", "For light polarised along c, the ε₂ of the transitions between bands is already over 1 at 0.3 eV, the lowest energy that is looked at, so no onset is given. A clear window, in which it stays under 1 just above the plasmon, is looked for only where the plasmon lies under 5 eV.", "The absorption of a small sphere of it in water has no strong, clear peak between 0.5 and 5 eV, but rises to 44 μm² per μm³ by 5 eV. The sphere's plasmon needs ε₁ near −3.5 and a small ε₂.", "From 3.24 eV to 4.62 eV, ε₁ is negative for one polarisation and positive for another, and that is the widest of several such stretches. But to count as hyperbolic it has to be larger in size than ε₂ in both, and no such range is 0.05 eV wide. Within that stretch it comes nearest at 4.51 eV, where ε is −0.65 + 10i along a, 0.60 + 12i along b and 0.68 + 9.7i along c."]}, "run_times": {"this_property": ["Our DFT code, r²SCAN single point with independent-particle optics (20 atoms, 256 k-points, 141 empty bands): 40 min on 16 vCPUs (AMD EPYC)."]}}